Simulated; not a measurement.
{"formula": "Ti3NbMn", "space_group": "C2/m", "property": "magnetic ground state among collinear orders", "method": {"name": "r²SCAN", "program": "dft", "known_error": "On metals of V to Ni other than oxides and halides in our tests, it told rightly whether a magnet has a net moment or is an antiferromagnet in 82 of 96, made strong magnets' net moments 14% too large on average, and gave moments to 13 of 22 that have no magnetic order. Its competing phases and elements may have used any of our builds. Put on one zero, their energies agreed within 0.13 meV per atom in nine of ten, but about one magnetic run in fifty ended in another state."}, "notes": ["The moments are spins alone, and a site's is that within a sphere whose radius is about 0.4 of its atom's shortest bond.", "A label such as Ti1 counts that element's sites, in the structure's order.", "Plain r²SCAN's moments in the antiferromagnetic metals that we tested were about right where the measured ones are large, but 1 to 2 μB too high where those are about 2 μB or less. Plain r²SCAN also gives moments, small or large, to many metals that have no magnetic order."], "caution": "Some of these results are doubtful; see the notes after them.", "structure": {"cell": {"a": 12.55, "b": 5.382, "c": 5.054, "beta": 107.11}, "sites": [["Ti", "4i", 0.2021, 0, 0.4326], ["Ti", "8j", 0.1402, 0.2532, 0.8776], ["Nb", "4i", 0.4324, 0, 0.6869], ["Mn", "2a", 0, 0, 0], ["Mn", "2c", 0, 0, 0.5]], "relaxed_in": "r²SCAN", "starting_structure": "a calculated one from the Alexandria database"}, "values": {"magnetic_order": "antiferromagnetic", "kind_of_order_is_decided_in_this_method": true, "net_moment_μB_per_formula_unit": 0.0, "site_moments_μB": {"Ti1": [0.59, -0.59], "Ti2": [0.41, -0.41], "Nb": [0.06, -0.06], "Mn1": [1.54, -1.54], "Mn2": [2.54, -2.54]}, "list_of_orders": [{"order": "the ground state's order (spins opposed in none of the Mn2–Mn2 pairs at 5.05 Å, none of the Mn1–Mn1 pairs at 5.38 Å and all of the Mn1–Mn2 pairs at 6.61 Å)", "energy_meV_per_magnetic_atom": -41}, {"order": "spins opposed in none of the Mn2–Mn2 pairs at 5.05 Å, all of the Mn1–Mn1 pairs at 5.38 Å and half of the Mn1–Mn2 pairs at 6.61 Å", "energy_meV_per_magnetic_atom": -7.5}, {"order": "parallel spins", "energy_meV_per_magnetic_atom": 0}]}, "ground_state": {"method": "r²SCAN", "program": "dft", "energy_above_hull_meV_per_atom": 81}, "notes_on_the_results": {"notes": ["By their coarse meshes of k-points, the list's energies can be several meV off.", "Spins are parallel out to 5.95 Å, and opposed in all of the Mn1–Mn2 pairs at 6.61 Å and in all of the Mn1–Mn1 pairs at 6.83 Å. The spins form alternating (100) layers, 6.0 Å apart.", "This is the lowest state found from 24 collinear starts. The list's distances and energies, per Mn, are from rougher runs with fewer k-points, on one structure close to the final one. With the two compared states relaxed and with the full k-points, this state lies 34 meV per Mn below parallel spins. The list leaves out further states, from +15.3 up."]}}